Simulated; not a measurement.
{"formula": "Zr2RhGa3", "space_group": "Cm", "property": "electric field gradients and quadrupole couplings", "method": {"name": "r²SCAN", "program": "dft", "known_error": "In our tests on 74 crystals, 83 quadrupole couplings of various elements lay typically 10% from the measured ones, and within 25% four times in five, though small ones can be far off."}, "notes": ["The gradients are for atoms at rest. Vzz is the tensor's principal value of largest size. A coupling is the size of eQVzz/h, for the isotope's tabulated quadrupole moment Q (Stone, IAEA, INDC(NDS)-0833, 2021). A site's number counts its element's sites in the structure's order."], "caution": "Some of these results are doubtful; see the notes after them.", "values": {"sites": {"Zr1": {"Vzz_1e21_V_per_m2": -6.82, "asymmetry": 0.21, "isotope": "91Zr", "quadrupole_coupling_size_MHz": 29.0, "highest_NQR_line_MHz": 8.63}, "Zr2": {"Vzz_1e21_V_per_m2": -7.79, "asymmetry": 0.5, "isotope": "91Zr", "quadrupole_coupling_size_MHz": 33.2, "highest_NQR_line_MHz": 9.52}, "Rh": {"Vzz_1e21_V_per_m2": 5.04, "asymmetry": 0.76}, "Ga1": {"Vzz_1e21_V_per_m2": -2.53, "asymmetry": 0.36, "Vzz_axis": "at 65° to its shortest bond (to Ga)", "isotope": "69Ga", "quadrupole_coupling_size_MHz": 10.5, "highest_NQR_line_MHz": 5.34}, "Ga2": {"Vzz_1e21_V_per_m2": -5.18, "asymmetry": 0.63, "Vzz_axis": "at 26° to its shortest bond (to Rh)", "isotope": "69Ga", "quadrupole_coupling_size_MHz": 21.4, "highest_NQR_line_MHz": 11.4}, "Ga3": {"Vzz_1e21_V_per_m2": -9.04, "asymmetry": 0.97, "isotope": "69Ga", "quadrupole_coupling_size_MHz": 37.4, "highest_NQR_line_MHz": 21.4}}}, "structure": {"cell": {"a": 9.871, "b": 4.259, "c": 6.518, "beta": 130.79}, "sites": [["Zr", "2a", 0, 0, 0], ["Zr", "2a", 0.0758, 0, 0.5783], ["Rh", "2a", 0.3685, 0, 0.5728], ["Ga", "2a", 0.3707, 0, 0.1765], ["Ga", "2a", 0.6918, 0, 0.9663], ["Ga", "2a", 0.7032, 0, 0.4133]], "relaxed_in": "r²SCAN", "starting_structure": "a calculated one from the Alexandria database"}, "ground_state": {"method": "r²SCAN", "program": "dft", "energy_above_hull_meV_per_atom": 61, "magnetic_order": "none"}, "notes_on_the_results": {"notes": ["By Löwdin's projections, Ga1's p orbital along the axis of Vzz holds 0.86 electrons, and the two across it 0.79 each on average; Ga2's p orbital along the axis of Vzz holds 0.87 electrons, and the two across it 0.77 each on average; Ga3's p orbital along the axis of Vzz holds 0.92 electrons, and the two across it 0.76 each on average. These counts move charge from anions to cations, so they compare only between sites with like neighbours, and to about 0.03 electron. In our tests an imbalance of under 0.2 electron followed the gradient poorly.", "At Zr1, Zr2 and Rh, a coarser mesh of k-points may change the gradient by up to a quarter, or by 0.04 × 10²¹ V/m² where it is small.", "Where the asymmetry is near 1, Vzz's sign and axis say little."]}, "run_times": {"this_property": ["r²SCAN single point with electric field gradients, 2 runs (6 atoms): 24 s (1,792 k-points) and 58 s (4,400 k-points) on 16 vCPUs (AMD EPYC).", "r²SCAN single point (6 atoms, 900 k-points): 68 s on 4 vCPUs (AMD EPYC).", "Together these used 26 vCPU-minutes."]}}